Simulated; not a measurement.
{"formula": "KTl2F7", "space_group": "Cmmm", "property": "band gap", "method": {"name": "HSE06, without phonons or spin–orbit coupling, but for the values that name the coupling", "program": "dft", "known_error": "In our tests on 150 semiconductors to which it gave 1 to 4 eV, HSE06 missed the measured gap by 0.3 eV on average, and was up to about 1 eV too narrow in ionic ones."}, "notes": ["The change that spin–orbit coupling makes to the gap is from HSE06 made self-consistent with it.", "Coordinates of k are in the reciprocal axes of the conventional cell."], "structure": {"cell": {"a": 6.886, "b": 11.103, "c": 4.312}, "sites": [["K", "2a", 0, 0, 0], ["Tl", "4j", 0, 0.3044, 0.5], ["F", "2c", 0.5, 0, 0.5], ["F", "4i", 0, 0.2791, 0], ["F", "8q", 0.1893, 0.1393, 0.5]], "relaxed_in": "r²SCAN", "starting_structure": "a calculated one from the Alexandria database"}, "values": {"band_gap_eV": 3.95, "gap_type": "indirect", "valence_top_at": "zone-boundary point k = (0.5, 0.5, 0.5)", "conduction_bottom_at": "Γ", "least_direct_gap_eV": 4.09, "least_direct_gap_at": "Γ", "band_gap_with_spin_orbit_eV": 3.93, "least_direct_gap_with_spin_orbit_eV": 4.09}, "ground_state": {"method": "r²SCAN", "program": "dft", "energy_above_hull_meV_per_atom": 26, "band_gap_eV": 2.74, "band_gap_with_spin_orbit_eV": 2.72, "magnetic_order": "none"}, "notes_on_the_results": {"notes": ["The remaining notes are on the crystal's structure and ground state.", "The crystal lies 26 meV per atom above another structure of this formula, one built by analogy with a form of KTb₂F₇, in space group C2/m."]}, "run_times": {"this_property": ["HSE06 single point with band energies, 2 runs (10 atoms): 13 s (60 k-points, bands at 4 k-points) and 13 s (36 k-points, bands at 1 k-point) on 16 vCPUs (Intel Xeon).", "HSE06+SOC single point with band energies (10 atoms, 36 k-points, bands at 1 k-point): 56 s on 16 vCPUs (Intel Xeon).", "Together these used 22 vCPU-minutes."]}}